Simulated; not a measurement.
{"formula": "C12H10CuN2O6", "space_group": "Cc", "property": "surface energy and band edges", "of": {"face": "(0 0 1)", "terminations": ["O, with H at 0.34 Å, H at 0.50 Å and 2 C at 1.22 Å beneath it as cut", "H, with O at 0.79 Å beneath it as cut"]}, "method": {"name": "r²SCAN+rVV10 on a slab", "program": "dft"}, "notes": ["The cut isn't flat, but goes round some atoms.", "The cut breaks 2.1 Cu–O (2.30 Å) and 2.1 N–Cu (1.96 Å) bonds per nm², besides 2.1 H···O (1.90 Å) hydrogen bonds, for the two new faces together.", "The slab's two sides differ, so its energy and stress are their means, and any pair of numbers is in the order of the terminations.", "The slab is bare and stoichiometric. A learned potential (PET-OMat) chose its cut.", "The remaining notes are on the crystal's structure and ground state.", "r²SCAN binds monovalent Cu in oxides too weakly against divalent Cu and the metal, by about 0.1 eV for each Cu atom in our test against measurement. So it makes Cu₂O unstable against CuO and Cu, though the real one is stable.", "Without a U, the gap in r²SCAN+rVV10 of a compound with moments on an open d shell can be several times too narrow.", "r²SCAN+rVV10 can choose the wrong magnetic order, or give one to a crystal that really has none."], "caution": "Some of these results are doubtful; see the notes after them.", "structure": {"cell": {"a": 11.277, "b": 8.283, "c": 12.259, "beta": 94.66}, "sites": [["N", "4a", 0, 0.0162, 0], ["N", "4a", 0.0096, 0.0227, 0.3213], ["H", "4a", 0.0412, 0.318, 0.0558], ["H", "4a", 0.1274, 0.4147, 0.5437], ["H", "4a", 0.1358, 0.2092, 0.7311], ["H", "4a", 0.2088, 0.1743, 0.2424], ["H", "4a", 0.1924, 0.1522, 0.4954], ["H", "4a", 0.2198, 0.4844, 0.7182], ["H", "4a", 0.2397, 0.1197, 0.1237], ["H", "4a", 0.3372, 0.134, 0.4476], ["H", "4a", 0.3048, 0.2991, 0.5314], ["H", "4a", 0.3549, 0.1078, 0.9115], ["Cu", "4a", 0.0147, 0.0283, 0.1616], ["C", "4a", 0.0336, 0.0807, 0.9053], ["C", "4a", 0.0814, 0.3509, 0.9818], ["C", "4a", 0.0827, 0.2417, 0.895], ["C", "4a", 0.1304, 0.4964, 0.4752], ["C", "4a", 0.1309, 0.2927, 0.7988], ["C", "4a", 0.181, 0.4497, 0.3801], ["C", "4a", 0.1787, 0.4454, 0.7907], ["C", "4a", 0.2685, 0.2177, 0.4675], ["C", "4a", 0.3938, 0.2808, 0.0571], ["C", "4a", 0.4151, 0.2152, 0.789], ["C", "4a", 0.4507, 0.3698, 0.973], ["C", "4a", 0.4574, 0.3449, 0.8626], ["O", "4a", 0.1795, 0.1132, 0.178], ["O", "4a", 0.2359, 0.3053, 0.3689], ["O", "4a", 0.341, 0.1497, 0.0337], ["O", "4a", 0.3645, 0.0897, 0.8305], ["O", "4a", 0.3992, 0.3466, 0.151], ["O", "4a", 0.4266, 0.227, 0.6902]], "relaxed_in": "r²SCAN+rVV10", "starting_structure": "a measured one from the Crystallography Open Database", "slab": {"atoms": 124, "thickness_A": 24.4, "surface_cell": {"a": 7.0, "b": 7.0, "gamma": 72.6}}}, "values": {"mean_surface_energy_J_per_m2": null, "ionisation_energy_eV": null, "electron_affinity_eV": null}, "ground_state": {"method": "r²SCAN+rVV10", "program": "dft", "energy_above_hull_meV_per_atom": 211, "magnetic_order": "antiferromagnetic"}, "notes_on_the_results": {"notes": ["As cut, the slab has an electric field inside, from a polar cut or from charge that passes between its sides, and it wasn't relaxed. Another termination of this face needn't have one. Such a field tilts a slab's levels, and makes its energy depend on its thickness. So its figures are unreliable, and none is given as a value.", "The remaining notes are on the crystal's structure and ground state.", "Its volume ends 5% smaller than in the measured structure from which it began. The calculation leaves out thermal and zero-point expansion."], "on_the_method": {"known_error": "None applies, since it gives no value."}}, "run_times": {"this_property": ["The learned potential PET-OMat, first guess at the structure, which DFT may not use (62 atoms): 24 s on 4 vCPUs (AMD EPYC).", "The learned potential PET-OMat, screening and relaxations of candidate slabs, 7 runs: from 9 s (at most 96 atoms) to 18 min (at most 200 atoms, 11 faces) on 16 vCPUs, summing to 37 min.", "r²SCAN+rVV10 single point, 24 runs (spin-polarised): from 25 s (62 atoms, 18 k-points) to 28 min (186 atoms, 35 k-points, cell with vacuum) on 16 vCPUs (AMD EPYC), summing to 2.7 h.", "r²SCAN+rVV10 relaxation in a fixed cell, 6 runs (spin-polarised, cell with vacuum): from 2.1 min (62 atoms, 9 k-points, 15 steps) to 33 min (186 atoms, 18 k-points, 21 steps) on 16 vCPUs (AMD EPYC), summing to 58 min.", "r²SCAN+rVV10 single point with band energies, 2 runs (spin-polarised): 30 s (62 atoms, 16 k-points, bands at 1 k-point) and 7.0 min (124 atoms, 64 k-points, bands at 20 k-points, cell with vacuum) on 16 vCPUs (AMD EPYC).", "HSE06 single point with band energies (62 atoms, 16 k-points, bands at 3 k-points, spin-polarised): 2.1 min on 16 vCPUs (AMD EPYC).", "HSE06 single point (62 atoms, 9 k-points, spin-polarised, cell with vacuum): 2.3 min on 16 vCPUs (AMD EPYC).", "Together these used 72 vCPU-hours.", "These runs were for 5 cuts of its faces together."]}}